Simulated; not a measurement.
{"formula": "Ti3Rh2IrGa3", "space_group": "P-62m", "property": "Bader charges", "method": {"name": "r²SCAN, with Bader's analysis of the density", "program": "our DFT code", "known_error": "In our tests on over 100 crystals, our DFT code's and VASP's mean charges of an element differed by 0.01 e in the median, and by about 0.3 e at most, in perchlorates, where our DFT code's match a calculation with all the electrons."}, "notes": ["A Bader charge is not an oxidation state: in a salt it's usually smaller, and in an alloy it also counts how the atoms share the space.", "Our own script averages the atoms' charges, and gives any maximum of the density on a bond between two like atoms of a non-metal or metalloid to those atoms.", "Electrons between the atoms, as in an electride, count as an atom's unless the density has a maximum there.", "The values leave out spin–orbit coupling."], "structure": {"cell": {"a": 7.209, "c": 2.978}, "sites": [["Ti", "3f", 0.3777, 0, 0], ["Rh", "2d", "1/3", "2/3", 0.5], ["Ir", "1a", 0, 0, 0], ["Ga", "3g", 0.7084, 0, 0.5]], "relaxed_in": "r²SCAN", "starting_structure": "a calculated one from the Open Quantum Materials Database"}, "values": {"mean_charges_e": {"Ti": 1.44, "Rh": -1.5, "Ir": -1.49, "Ga": 0.05}, "mean_basin_volumes_Å3": {"Ti": 10.0, "Rh": 20.4, "Ir": 20.9, "Ga": 14.1}}, "ground_state": {"method": "r²SCAN", "program": "our DFT code", "energy_above_hull_meV_per_atom": 44, "magnetic_order": "none"}, "run_times": {"this_property": ["Our DFT code, r²SCAN single point with Bader charges (9 atoms, 833 k-points): 74 s on 4 vCPUs (Intel Xeon)."]}}